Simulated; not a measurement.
{"formula": "ScZr2Nb", "space_group": "P4/mmm", "property": "magnetic moments under pressure", "method": {"name": "r²SCAN, from cells of slightly less and more volume with the shape and atoms relaxed, at 0 K", "program": "dft", "known_error": "In our tests of r²SCAN on three strongly magnetic metals, the net moment's fall with pressure was within 12% of the measured one in two of them, but three times too small in YFe₂, and in 29 crystals whose d ln m/d ln V was 1 or more, another meta-GGA found no magnetic order in half, and typically differed by a factor of two in the rest."}, "caution": "The crystal's structure or ground state is in some doubt; see the notes after the results.", "structure": {"cell": {"a": 3.517, "c": 7.184}, "sites": [["Sc", "1a", 0, 0, 0], ["Zr", "2h", 0.5, 0.5, 0.2814], ["Nb", "1b", 0, 0, 0.5]], "relaxed_in": "r²SCAN", "starting_structure": "a calculated one from the Alexandria database"}, "values": {"log_moment_slope_with_log_volume": 1.47, "hydrostatic_bulk_modulus_GPa": 84.0}, "ground_state": {"method": "r²SCAN", "program": "dft", "energy_above_hull_meV_per_atom": 110, "magnetic_order": "antiferromagnetic"}, "notes_on_the_results": {"notes": ["With 2% less and more volume (steps of 0.02 in ln V), and the shape and atoms relaxed, in the same magnetic order, the pressure changes by +1.74 and −1.62 GPa, which is a bulk modulus of 84.0 GPa. Each 1% of volume changes a by 0.21% and c by 0.59%.", "The integral of the spin density's size, which is 0.38 μB per atom, changes by −3.14% when squeezed and by +2.73% when stretched, so d ln m/d ln V is 1.47.", "The remaining notes are on the crystal's structure and ground state.", "DFT often gives a metal weak moments that the real one lacks, so this one's may not be real."]}, "run_times": {"this_property": ["r²SCAN relaxation in a fixed cell, 7 runs (8 atoms, 484 k-points, spin-polarised): from 13 s (1 step) to 33 s (3 steps) on 16 vCPUs (Intel Xeon), summing to 2.6 min."]}}